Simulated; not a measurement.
{"material": "NbPt₂ on F-terminated diamond(110)", "family": "contacts to diamond", "design": {"semiconductor": "diamond", "face": "(110)", "contact": "NbPt2", "termination": "F"}, "name": "NbPt₂ on F-terminated diamond(110)", "semiconductor": "diamond", "semiconductor_face": "(110)", "contact": "NbPt2", "contact_structure": "relaxed from COD 1523673", "contact_space_group": "Immm", "spin": "none, so any magnetic order is left out", "terminating_element": "F", "segregated_element": null, "method": "Periodic cells of alternating semiconductor and contact, each with two interfaces and its own orientation of the contact, which takes the strain. The learned potential PET-MAD chose each cell's endings and arrangement. Our DFT code then relaxed all but the semiconductor's middle in r²SCAN (PAW, 480 eV). A barrier joins r²SCAN's Fermi level to the bulk's HSE06 band edges through the electrostatic potential in that middle, with spin–orbit coupling in the valence edge. It and the interface energy are means of the cell's two interfaces. The interface energy is against the bulk semiconductor and the strained contact, whose strain energy is the learned potential's, at the chemical potentials given, which are in the middle of any range that is left free, and against the pure element for any added atoms. That with no reservoir has each cell at the potentials that favour it least, of those that the two crystals allow. A relaxation has settled once its forces are under 0.12 eV/Å and the next step promises under 0.03 eV, or once they are under 0.35 eV/Å and two steps have gained under 0.03 eV.", "check_against_measurements": {"summary": "This method failed its comparison with measurements on such contacts. Against published hole barriers of 38 contacts on bare or terminated diamond, it was 0.62 eV off (root mean square), and 0.31 eV too high on average. The difference between two contacts or terminations was 0.66 eV off, which ties with the 0.67 eV of predicting none. Compounds and interface energies are unchecked. That comparison came before terminated faces were made to keep their order, and a rerun of most of those cases was no better. The calculated gap is 5.30 eV, against a measured 5.47 (as quoted by Baumann and Nemanich, Journal of Applied Physics 83, 2072, 1998). So these values are this method's, and aren't known to be a real contact's.", "properties": {}}, "notes": ["the interface energy includes the added atoms' binding, against their own gas or crystal, so it can be negative", "every interface is clean and at 0 K; the search lets the outer 3 to 4 Å of each crystal mix, which for a reactive metal can take up most or all of the contact, as that may be only 11 Å thick", "the search is short and can miss the lowest arrangement, and the barriers have no image lowering or band bending", "the k-mesh is shifted to leave out the zone's centre, so states at a band's very edge aren't sampled; a negative barrier means that the Fermi level lies in the band, and its size is rough", "VASP supplied the band edges' small steps from the k-mesh to the true extrema, and the spin–orbit shift", "each face has one terminating atom for each of its outer atoms, and the search favoured arrangements that keep that layer on it under the contact"], "caution": "Some of these results are doubtful; see the notes after them.", "electron_barrier_eV": 0.27, "hole_barrier_eV": 5.02, "hse06_band_gap_eV": 5.3, "interface_energy_J_per_m2": -2.11, "interface_energy_with_no_reservoir_J_per_m2": -1.59, "values_are": "means over the cells", "cells_without_a_result": 0, "barrier_standard_error_eV": 0.13, "barrier_standard_error_is": "from the 0.23 eV by which such a contact's cells usually scatter", "chemical_potentials_against_the_elements_eV": {"C": 0.0, "Nb": -1.16, "Pt": -0.58}, "cells": [{"contact_face": "(101)", "contact_strains_percent": [2.7, -1.9], "area_angstrom2": 53.8, "formula": "C156F24Nb18Pt30", "electron_barrier_eV": 0.27, "hole_barrier_eV": 5.02, "interface_energy_J_per_m2": -2.11, "k_mesh": [6, 4, 1], "largest_force_eV_per_angstrom": 0.398, "relaxation_settled": false, "thickest_mixed_layer_angstrom": 0.0, "contact_atoms": 48, "contact_atoms_over_3.6_angstrom_from_the_semiconductors": 48, "structure_from_the_learned_potential": {"lattice_angstrom": [[5.035, 0.0, 0.0], [0.0, 10.682, 0.0], [1.135, -1.601, 34.792]], "species": ["Nb", "Nb", "Nb", "Pt", "Pt", "Pt", "Pt", "Pt", "Pt", "Nb", "Nb", "Nb", "F", "F", "F", "F", "F", "F", "F", "F", "F", "F", "F", "F", "C", "C", "C", "C", "C", "C", "C", "C", "C", "C", "C", "C", "C", "C", "C", "C", "C", "C", "C", "C", "C", "C", "C", "C", "C", "C", "C", "C", "C", "C", "C", "C", "C", "C", "C", "C", "C", "C", "C", "C", "C", "C", "C", "C", "C", "C", "C", "C", "C", "C", "C", "C", "C", "C", "C", "C", "C", "C", "C", "C", "C", "C", "C", "C", "C", "C", "C", "C", "C", "C", "C", "C", "C", "C", "C", "C", "C", "C", "C", "C", "C", "C", "C", "C", "C", "C", "C", "C", "C", "C", "C", "C", "C", "C", "C", "C", "C", "C", "C", "C", "C", "C", "C", "C", "C", "C", "C", "C", "C", "C", "C", "C", "C", "C", "C", "C", "C", "C", "C", "C", "C", "C", "C", "C", "C", "C", "C", "C", "C", "C", "C", "C", "C", "C", "C", "C", "C", "C", "C", "C", "C", "C", "C", "C", "C", "C", "C", "C", "C", "C", "C", "C", "C", "C", "C", "C", "F", "F", "F", "F", "F", "F", "F", "F", "F", "F", "F", "F", "Nb", "Nb", "Nb", "Pt", "Pt", "Pt", "Pt", "Pt", "Pt", "Nb", "Nb", "Nb", "Pt", "Pt", "Pt", "Pt", "Pt", "Pt", "Nb", "Nb", "Nb", "Pt", "Pt", "Pt", "Pt", "Pt", "Pt", "Nb", "Nb", "Nb", "Pt", "Pt", "Pt", "Pt", "Pt", "Pt"], "cartesian_positions_angstrom": [[1.69, 5.359, -12.736], [0.027, 1.784, -12.711], [3.377, 8.918, -12.707], [4.179, 4.308, -11.794], [0.807, 7.862, -11.731], [2.51, 0.73, -11.712], [1.618, 3.278, -11.015], [3.263, 6.817, -11.004], [4.975, 10.388, -10.97], [4.134, 2.23, -10.221], [0.67, 5.732, -10.216], [2.434, 9.272, -10.17], [1.245, 8.503, -8.203], [3.778, 8.494, -8.2], [3.783, 4.927, -8.177], [1.255, 4.902, -8.168], [3.76, 1.342, -8.163], [1.266, 1.376, -8.174], [5.036, 3.192, -8.111], [2.512, 10.341, -8.12], [0.011, 6.779, -8.1], [2.548, 3.208, -8.083], [5.043, 10.35, -8.068], [2.517, 6.79, -8.061], [3.775, 8.941, -6.878], [1.259, 8.941, -6.871], [3.778, 5.377, -6.871], [1.264, 1.818, -6.87], [1.259, 5.386, -6.849], [5.034, 2.641, -6.846], [3.777, 1.823, -6.847], [2.517, 9.767, -6.854], [0.001, 6.208, -6.846], [5.034, 9.768, -6.851], [2.522, 2.65, -6.844], [2.518, 6.206, -6.832], [1.259, 7.992, -5.671], [1.26, 4.43, -5.667], [3.777, 7.993, -5.677], [1.258, 0.874, -5.671], [3.778, 4.435, -5.672], [3.779, 0.868, -5.666], [0.003, 7.137, -5.664], [2.519, 0.012, -5.664], [-0.002, 3.573, -5.659], [2.522, 3.573, -5.659], [2.517, 7.133, -5.649], [0.0, 0.002, -5.656], [3.777, 5.343, -4.407], [0.002, 6.228, -4.406], [1.258, 1.782, -4.41], [3.776, 8.905, -4.408], [3.778, 1.784, -4.403], [2.521, 2.668, -4.403], [-0.0, 2.662, -4.402], [1.261, 5.346, -4.406], [1.259, 8.904, -4.406], [2.517, 9.787, -4.404], [5.034, 9.788, -4.398], [2.518, 6.229, -4.395], [0.0, 7.121, -3.147], [3.777, 4.451, -3.147], [0.0, 0.0, -3.147], [3.777, 8.011, -3.147], [0.0, 3.561, -3.147], [3.777, 0.89, -3.147], [2.518, 7.121, -3.147], [1.259, 4.451, -3.147], [2.518, 0.0, -3.147], [1.259, 8.011, -3.147], [2.518, 3.561, -3.147], [1.259, 0.89, -3.147], [1.259, 8.902, -1.888], [0.0, 6.231, -1.888], [1.259, 1.78, -1.888], [0.0, 9.792, -1.888], [1.259, 5.341, -1.888], [0.0, 2.67, -1.888], [3.777, 8.902, -1.888], [2.518, 6.231, -1.888], [3.777, 1.78, -1.888], [2.518, 9.792, -1.888], [3.777, 5.341, -1.888], [2.518, 2.67, -1.888], [2.518, 0.0, -0.629], [1.259, 8.011, -0.629], [2.518, 3.561, -0.629], [1.259, 0.89, -0.629], [2.518, 7.121, -0.629], [1.259, 4.451, -0.629], [0.0, 0.0, -0.629], [3.777, 8.011, -0.629], [0.0, 3.561, -0.629], [3.777, 0.89, -0.629], [0.0, 7.121, -0.629], [3.777, 4.451, -0.629], [3.777, 1.78, 0.629], [2.518, 9.792, 0.629], [3.777, 5.341, 0.629], [2.518, 2.67, 0.629], [3.777, 8.902, 0.629], [2.518, 6.231, 0.629], [1.259, 1.78, 0.629], [0.0, 9.792, 0.629], [1.259, 5.341, 0.629], [0.0, 2.67, 0.629], [1.259, 8.902, 0.629], [0.0, 6.231, 0.629], [0.0, 3.561, 1.888], [3.777, 0.89, 1.888], [0.0, 7.121, 1.888], [3.777, 4.451, 1.888], [0.0, 0.0, 1.888], [3.777, 8.011, 1.888], [2.518, 3.561, 1.888], [1.259, 0.89, 1.888], [2.518, 7.121, 1.888], [1.259, 4.451, 1.888], [2.518, 0.0, 1.888], [1.259, 8.011, 1.888], [1.259, 5.341, 3.147], [0.0, 2.67, 3.147], [1.259, 8.902, 3.147], [0.0, 6.231, 3.147], [1.259, 1.78, 3.147], [0.0, 9.792, 3.147], [3.777, 5.341, 3.147], [2.518, 2.67, 3.147], [3.777, 8.902, 3.147], [2.518, 6.231, 3.147], [3.777, 1.78, 3.147], [2.518, 9.792, 3.147], [2.518, 0.002, 4.407], [5.035, 7.123, 4.407], [-0.0, 0.002, 4.407], [1.26, 0.89, 4.406], [3.776, 0.89, 4.403], [3.778, 8.011, 4.408], [1.259, 4.45, 4.403], [2.518, 3.564, 4.409], [1.258, 8.012, 4.405], [5.035, 3.563, 4.41], [2.517, 7.124, 4.408], [3.776, 4.448, 4.406], [3.775, 1.783, 5.654], [2.519, 6.227, 5.661], [0.0, 9.789, 5.665], [1.258, 5.344, 5.656], [3.777, 8.905, 5.662], [1.258, 8.903, 5.657], [1.258, 1.785, 5.66], [5.035, 6.228, 5.662], [2.517, 2.668, 5.665], [-0.001, 2.668, 5.666], [3.776, 5.342, 5.659], [2.519, 9.789, 5.666], [1.259, 4.447, 6.907], [3.78, 7.999, 6.916], [3.776, 0.885, 6.906], [1.259, 8.0, 6.908], [3.774, 4.438, 6.915], [1.26, 0.879, 6.917], [2.519, 7.14, 6.924], [5.034, 0.022, 6.927], [5.037, 3.581, 6.93], [5.035, 7.138, 6.925], [2.513, 3.582, 6.929], [2.519, 0.018, 6.928], [1.256, 5.369, 8.093], [3.774, 5.366, 8.098], [3.782, 8.928, 8.104], [3.774, 1.811, 8.096], [1.258, 1.814, 8.106], [1.261, 8.922, 8.095], [2.516, 6.191, 8.104], [0.005, 9.751, 8.107], [2.517, 2.637, 8.125], [-0.001, 2.639, 8.13], [5.033, 6.196, 8.125], [2.522, 9.756, 8.126], [1.263, 4.795, 9.326], [3.772, 1.228, 9.321], [1.244, 8.351, 9.334], [3.796, 8.365, 9.369], [3.77, 4.79, 9.356], [1.254, 1.244, 9.373], [0.029, 10.231, 9.424], [2.502, 6.658, 9.429], [2.511, 10.205, 9.425], [5.036, 6.627, 9.436], [0.001, 3.082, 9.46], [2.525, 3.078, 9.459], [1.346, 2.308, 11.428], [3.109, 5.848, 11.473], [4.685, 9.35, 11.478], [3.847, 1.196, 12.226], [0.523, 4.767, 12.257], [2.167, 8.306, 12.269], [1.278, 0.168, 12.965], [2.98, 3.718, 12.986], [4.643, 7.272, 13.045], [0.411, 2.66, 13.958], [3.76, 9.793, 13.964], [2.097, 6.218, 13.987], [4.58, 5.152, 14.924], [1.222, 8.735, 14.92], [2.902, 1.605, 14.9], [2.029, 4.102, 15.784], [3.706, 7.671, 15.789], [0.352, 0.551, 15.776], [1.225, 6.59, 16.644], [2.91, 10.155, 16.637], [4.583, 3.022, 16.645], [3.75, 5.506, 17.592], [0.395, 9.071, 17.592], [2.072, 1.94, 17.588], [1.169, 4.472, 18.455], [2.847, 8.038, 18.459], [4.524, 0.907, 18.455], [0.343, 6.956, 19.401], [2.016, 10.505, 19.409], [3.701, 3.388, 19.402], [2.889, 5.877, 20.264], [4.567, 9.428, 20.272], [1.212, 2.307, 20.258], [0.338, 4.828, 21.122], [2.016, 8.374, 21.147], [3.696, 1.244, 21.128]]}, "structure_relaxed_in_r2scan": {"lattice_angstrom": [[5.035, 0.0, 0.0], [0.0, 10.682, 0.0], [1.087, -1.695, 36.52]], "species": ["Nb", "Nb", "Nb", "Pt", "Pt", "Pt", "Pt", "Pt", "Pt", "Nb", "Nb", "Nb", "F", "F", "F", "F", "F", "F", "F", "F", "F", "F", "F", "F", "C", "C", "C", "C", "C", "C", "C", "C", "C", "C", "C", "C", "C", "C", "C", "C", "C", "C", "C", "C", "C", "C", "C", "C", "C", "C", "C", "C", "C", "C", "C", "C", "C", "C", "C", "C", "C", "C", "C", "C", "C", "C", "C", "C", "C", "C", "C", "C", "C", "C", "C", "C", "C", "C", "C", "C", "C", "C", "C", "C", "C", "C", "C", "C", "C", "C", "C", "C", "C", "C", "C", "C", "C", "C", "C", "C", "C", "C", "C", "C", "C", "C", "C", "C", "C", "C", "C", "C", "C", "C", "C", "C", "C", "C", "C", "C", "C", "C", "C", "C", "C", "C", "C", "C", "C", "C", "C", "C", "C", "C", "C", "C", "C", "C", "C", "C", "C", "C", "C", "C", "C", "C", "C", "C", "C", "C", "C", "C", "C", "C", "C", "C", "C", "C", "C", "C", "C", "C", "C", "C", "C", "C", "C", "C", "C", "C", "C", "C", "C", "C", "C", "C", "C", "C", "C", "C", "F", "F", "F", "F", "F", "F", "F", "F", "F", "F", "F", "F", "Nb", "Nb", "Nb", "Pt", "Pt", "Pt", "Pt", "Pt", "Pt", "Nb", "Nb", "Nb", "Pt", "Pt", "Pt", "Pt", "Pt", "Pt", "Nb", "Nb", "Nb", "Pt", "Pt", "Pt", "Pt", "Pt", "Pt", "Nb", "Nb", "Nb", "Pt", "Pt", "Pt", "Pt", "Pt", "Pt"], "cartesian_positions_angstrom": [[1.713, 5.394, -13.736], [0.032, 1.831, -13.73], [3.391, 8.956, -13.733], [4.168, 4.358, -12.782], [0.811, 7.922, -12.783], [2.486, 0.8, -12.762], [1.618, 3.293, -11.879], [3.296, 6.845, -11.883], [4.973, 10.407, -11.878], [4.138, 2.232, -11.312], [0.782, 5.793, -11.317], [2.458, 9.346, -11.314], [1.253, 8.41, -8.107], [3.774, 8.409, -8.095], [3.788, 4.855, -8.089], [1.265, 4.85, -8.117], [3.773, 1.292, -8.107], [1.258, 1.282, -8.092], [5.038, 3.13, -8.117], [2.51, 10.25, -8.111], [-0.004, 6.694, -8.113], [2.526, 3.143, -8.105], [5.034, 10.256, -8.108], [2.52, 6.698, -8.115], [3.776, 8.927, -6.855], [1.254, 8.921, -6.861], [3.778, 5.368, -6.851], [1.262, 1.811, -6.858], [1.259, 5.368, -6.861], [5.037, 2.641, -6.868], [3.781, 1.809, -6.86], [2.514, 9.756, -6.86], [0.002, 6.205, -6.864], [5.035, 9.762, -6.858], [2.523, 2.64, -6.866], [2.517, 6.203, -6.866], [1.261, 8.0, -5.658], [1.266, 4.436, -5.667], [3.777, 7.997, -5.656], [1.257, 0.888, -5.657], [3.784, 4.434, -5.659], [3.778, 0.881, -5.661], [0.002, 7.137, -5.661], [2.515, 0.017, -5.666], [0.008, 3.569, -5.667], [2.524, 3.573, -5.666], [2.518, 7.134, -5.666], [0.003, 0.018, -5.662], [3.779, 5.334, -4.405], [0.003, 6.222, -4.404], [1.262, 1.785, -4.399], [3.776, 8.902, -4.403], [3.779, 1.782, -4.404], [2.521, 2.668, -4.405], [0.002, 2.668, -4.406], [1.262, 5.333, -4.408], [1.261, 8.901, -4.402], [2.52, 9.791, -4.406], [5.035, 9.788, -4.409], [2.521, 6.225, -4.409], [0.0, 7.121, -3.147], [3.777, 4.451, -3.147], [0.0, 0.0, -3.147], [3.777, 8.011, -3.147], [0.0, 3.561, -3.147], [3.777, 0.89, -3.147], [2.518, 7.121, -3.147], [1.259, 4.451, -3.147], [2.518, 0.0, -3.147], [1.259, 8.011, -3.147], [2.518, 3.561, -3.147], [1.259, 0.89, -3.147], [1.259, 8.902, -1.888], [0.0, 6.231, -1.888], [1.259, 1.78, -1.888], [0.0, 9.792, -1.888], [1.259, 5.341, -1.888], [0.0, 2.67, -1.888], [3.777, 8.902, -1.888], [2.518, 6.231, -1.888], [3.777, 1.78, -1.888], [2.518, 9.792, -1.888], [3.777, 5.341, -1.888], [2.518, 2.67, -1.888], [2.518, 0.0, -0.629], [1.259, 8.011, -0.629], [2.518, 3.561, -0.629], [1.259, 0.89, -0.629], [2.518, 7.121, -0.629], [1.259, 4.451, -0.629], [0.0, 0.0, -0.629], [3.777, 8.011, -0.629], [0.0, 3.561, -0.629], [3.777, 0.89, -0.629], [0.0, 7.121, -0.629], [3.777, 4.451, -0.629], [3.777, 1.78, 0.629], [2.518, 9.792, 0.629], [3.777, 5.341, 0.629], [2.518, 2.67, 0.629], [3.777, 8.902, 0.629], [2.518, 6.231, 0.629], [1.259, 1.78, 0.629], [0.0, 9.792, 0.629], [1.259, 5.341, 0.629], [0.0, 2.67, 0.629], [1.259, 8.902, 0.629], [0.0, 6.231, 0.629], [0.0, 3.561, 1.888], [3.777, 0.89, 1.888], [0.0, 7.121, 1.888], [3.777, 4.451, 1.888], [0.0, 0.0, 1.888], [3.777, 8.011, 1.888], [2.518, 3.561, 1.888], [1.259, 0.89, 1.888], [2.518, 7.121, 1.888], [1.259, 4.451, 1.888], [2.518, 0.0, 1.888], [1.259, 8.011, 1.888], [1.259, 5.341, 3.147], [0.0, 2.67, 3.147], [1.259, 8.902, 3.147], [0.0, 6.231, 3.147], [1.259, 1.78, 3.147], [0.0, 9.792, 3.147], [3.777, 5.341, 3.147], [2.518, 2.67, 3.147], [3.777, 8.902, 3.147], [2.518, 6.231, 3.147], [3.777, 1.78, 3.147], [2.518, 9.792, 3.147], [2.52, 0.002, 4.411], [5.038, 7.121, 4.409], [-0.003, -0.002, 4.408], [1.259, 0.891, 4.41], [3.776, 0.892, 4.408], [3.778, 8.015, 4.412], [1.257, 4.458, 4.41], [2.516, 3.563, 4.408], [1.258, 8.017, 4.41], [5.037, 3.562, 4.412], [2.515, 7.123, 4.409], [3.778, 4.453, 4.407], [3.777, 1.785, 5.665], [2.521, 6.231, 5.669], [0.001, 9.79, 5.674], [1.258, 5.348, 5.667], [3.772, 8.903, 5.673], [1.264, 8.903, 5.668], [1.256, 1.78, 5.672], [5.035, 6.233, 5.672], [2.514, 2.667, 5.669], [-0.0, 2.672, 5.669], [3.78, 5.343, 5.665], [2.517, 9.793, 5.666], [1.263, 4.439, 6.918], [3.778, 7.997, 6.928], [3.771, 0.878, 6.919], [1.259, 7.998, 6.923], [3.777, 4.443, 6.926], [1.256, 0.88, 6.932], [2.519, 7.132, 6.933], [5.031, 0.016, 6.934], [5.038, 3.58, 6.926], [5.037, 7.136, 6.931], [2.52, 3.578, 6.922], [2.515, 0.015, 6.926], [1.26, 5.366, 8.114], [3.783, 5.368, 8.125], [3.767, 8.929, 8.12], [3.777, 1.812, 8.111], [1.261, 1.815, 8.123], [1.25, 8.927, 8.117], [2.519, 6.196, 8.131], [-0.009, 9.761, 8.131], [2.521, 2.646, 8.124], [-0.001, 2.642, 8.123], [5.042, 6.203, 8.132], [2.507, 9.762, 8.127], [1.257, 4.839, 9.348], [3.796, 1.281, 9.342], [1.256, 8.404, 9.353], [3.744, 8.415, 9.369], [3.787, 4.84, 9.369], [1.264, 1.297, 9.375], [0.002, 10.236, 9.407], [2.521, 6.68, 9.407], [2.495, 10.247, 9.386], [5.044, 6.714, 9.38], [-0.003, 3.138, 9.381], [2.514, 3.132, 9.395], [1.343, 2.223, 12.272], [3.028, 5.778, 12.278], [4.7, 9.341, 12.277], [3.856, 1.163, 12.856], [0.502, 4.724, 12.859], [2.179, 8.283, 12.86], [1.309, 0.094, 13.733], [2.988, 3.651, 13.732], [4.669, 7.214, 13.734], [0.408, 2.618, 14.7], [3.766, 9.74, 14.699], [2.088, 6.178, 14.701], [4.577, 5.107, 15.65], [1.223, 8.668, 15.649], [2.9, 1.546, 15.65], [2.013, 4.067, 16.512], [3.692, 7.628, 16.512], [0.334, 0.506, 16.512], [1.21, 6.542, 17.365], [2.889, 10.103, 17.364], [4.567, 2.981, 17.364], [3.725, 5.457, 18.312], [0.368, 9.017, 18.312], [2.046, 1.896, 18.312], [1.163, 4.42, 19.172], [2.843, 7.982, 19.172], [4.52, 0.859, 19.173], [0.323, 6.897, 20.119], [1.999, 10.456, 20.118], [3.678, 3.333, 20.117], [2.876, 5.81, 20.97], [4.554, 9.37, 20.973], [1.196, 2.248, 20.972], [0.31, 4.772, 21.831], [1.99, 8.334, 21.834], [3.663, 1.206, 21.836]]}}, {"contact_face": "(101)", "contact_strains_percent": [3.6, -2.8], "area_angstrom2": 53.8, "formula": "C156F24Nb18Pt30", "electron_barrier_eV": 0.24, "hole_barrier_eV": 5.05, "interface_energy_J_per_m2": -2.17, "k_mesh": [4, 4, 1], "largest_force_eV_per_angstrom": 0.281, "relaxation_settled": false, "thickest_mixed_layer_angstrom": 0.0, "contact_atoms": 48, "contact_atoms_over_3.6_angstrom_from_the_semiconductors": 48, "structure_from_the_learned_potential": {"lattice_angstrom": [[2.518, 7.121, 0.0], [-7.553, 0.0, 0.0], [3.484, 2.108, 34.68]], "species": ["Nb", "Nb", "Nb", "Pt", "Pt", "Pt", "Pt", "Pt", "Pt", "Nb", "Nb", "Nb", "F", "F", "F", "F", "F", "F", "F", "F", "F", "F", "F", "F", "C", "C", "C", "C", "C", "C", "C", "C", "C", "C", "C", "C", "C", "C", "C", "C", "C", "C", "C", "C", "C", "C", "C", "C", "C", "C", "C", "C", "C", "C", "C", "C", "C", "C", "C", "C", "C", "C", "C", "C", "C", "C", "C", "C", "C", "C", "C", "C", "C", "C", "C", "C", "C", "C", "C", "C", "C", "C", "C", "C", "C", "C", "C", "C", "C", "C", "C", "C", "C", "C", "C", "C", "C", "C", "C", "C", "C", "C", "C", "C", "C", "C", "C", "C", "C", "C", "C", "C", "C", "C", "C", "C", "C", "C", "C", "C", "C", "C", "C", "C", "C", "C", "C", "C", "C", "C", "C", "C", "C", "C", "C", "C", "C", "C", "C", "C", "C", "C", "C", "C", "C", "C", "C", "C", "C", "C", "C", "C", "C", "C", "C", "C", "C", "C", "C", "C", "C", "C", "C", "C", "C", "C", "C", "C", "C", "C", "C", "C", "C", "C", "C", "C", "C", "C", "C", "C", "F", "F", "F", "F", "F", "F", "F", "F", "F", "F", "F", "F", "Nb", "Nb", "Nb", "Pt", "Pt", "Pt", "Pt", "Pt", "Pt", "Nb", "Nb", "Nb", "Pt", "Pt", "Pt", "Pt", "Pt", "Pt", "Nb", "Nb", "Nb", "Pt", "Pt", "Pt", "Pt", "Pt", "Pt", "Nb", "Nb", "Nb", "Pt", "Pt", "Pt", "Pt", "Pt", "Pt"], "cartesian_positions_angstrom": [[-2.502, 1.361, -12.718], [-3.342, 6.074, -12.682], [0.88, 3.712, -12.679], [-0.624, 5.838, -11.724], [0.189, 1.075, -11.703], [-3.988, 3.452, -11.633], [-4.674, 0.84, -11.024], [-1.291, 3.248, -11.015], [-5.509, 5.592, -10.973], [-2.01, 0.637, -10.235], [-2.782, 5.391, -10.172], [-6.208, 2.91, -10.16], [0.019, 6.665, -8.188], [-4.989, 3.118, -8.173], [-6.302, 1.294, -8.152], [-2.528, 6.689, -8.162], [-0.014, 3.138, -8.152], [-1.264, 4.853, -8.15], [-1.25, 1.279, -8.126], [-2.516, 3.136, -8.135], [-3.783, 4.834, -8.134], [-5.016, 6.691, -8.125], [-3.776, 1.268, -8.103], [1.27, 4.836, -8.098], [-6.296, 1.81, -6.877], [-1.257, 5.372, -6.874], [-5.033, 2.633, -6.868], [0.006, 6.194, -6.862], [0.006, 2.641, -6.862], [-2.519, 2.646, -6.863], [-3.772, 1.807, -6.85], [-1.259, 1.818, -6.852], [-5.032, 6.195, -6.851], [-2.516, 6.194, -6.856], [1.263, 5.364, -6.846], [-3.772, 5.369, -6.852], [-5.033, 3.58, -5.677], [0.004, 3.582, -5.67], [-1.258, 4.442, -5.675], [-2.514, 0.018, -5.67], [-1.253, 0.883, -5.668], [-3.772, 4.432, -5.672], [-5.036, 0.014, -5.667], [-6.293, 0.88, -5.672], [1.262, 4.44, -5.662], [-2.515, 3.578, -5.67], [-3.776, 0.881, -5.659], [-0.001, 0.011, -5.664], [0.005, 6.23, -4.41], [-2.517, 6.231, -4.408], [1.258, 5.339, -4.405], [-1.257, 5.346, -4.408], [0.002, 2.671, -4.405], [-1.256, 1.787, -4.404], [-3.783, 1.785, -4.403], [-2.518, 2.67, -4.409], [-3.774, 5.339, -4.406], [-5.034, 2.673, -4.401], [-6.291, 1.788, -4.402], [-5.036, 6.228, -4.405], [-2.518, 0.0, -3.147], [-1.259, 4.451, -3.147], [-2.518, 3.561, -3.147], [-3.777, 0.89, -3.147], [-7.553, 0.0, -3.147], [1.259, 4.451, -3.147], [0.0, 3.561, -3.147], [-1.259, 0.89, -3.147], [-5.036, 0.0, -3.147], [-3.777, 4.451, -3.147], [-5.036, 3.561, -3.147], [-6.294, 0.89, -3.147], [-1.259, 1.78, -1.888], [0.0, 6.231, -1.888], [-1.259, 5.341, -1.888], [-2.518, 2.67, -1.888], [-6.294, 1.78, -1.888], [-5.036, 6.231, -1.888], [1.259, 5.341, -1.888], [0.0, 2.67, -1.888], [-3.777, 1.78, -1.888], [-2.518, 6.231, -1.888], [-3.777, 5.341, -1.888], [-5.036, 2.67, -1.888], [0.0, 3.561, -0.629], [-1.259, 0.89, -0.629], [-2.518, 0.0, -0.629], [-1.259, 4.451, -0.629], [-5.036, 3.561, -0.629], [-6.294, 0.89, -0.629], [0.0, 0.0, -0.629], [1.259, 4.451, -0.629], [-2.518, 3.561, -0.629], [-3.777, 0.89, -0.629], [-5.036, 0.0, -0.629], [-3.777, 4.451, -0.629], [1.259, 5.341, 0.629], [0.0, 2.67, 0.629], [-1.259, 1.78, 0.629], [0.0, 6.231, 0.629], [-3.777, 5.341, 0.629], [-5.036, 2.67, 0.629], [-6.294, 1.78, 0.629], [-5.036, 6.231, 0.629], [-1.259, 5.341, 0.629], [-2.518, 2.67, 0.629], [-3.777, 1.78, 0.629], [-2.518, 6.231, 0.629], [-7.553, 0.0, 1.888], [1.259, 4.451, 1.888], [0.0, 3.561, 1.888], [-1.259, 0.89, 1.888], [-5.036, 0.0, 1.888], [-3.777, 4.451, 1.888], [-5.036, 3.561, 1.888], [-6.294, 0.89, 1.888], [-2.518, 0.0, 1.888], [-1.259, 4.451, 1.888], [-2.518, 3.561, 1.888], [-3.777, 0.89, 1.888], [-6.294, 1.78, 3.147], [-5.036, 6.231, 3.147], [1.259, 5.341, 3.147], [0.0, 2.67, 3.147], [-3.777, 1.78, 3.147], [-2.518, 6.231, 3.147], [-3.777, 5.341, 3.147], [-5.036, 2.67, 3.147], [-1.259, 1.78, 3.147], [0.0, 6.231, 3.147], [-1.259, 5.341, 3.147], [-2.518, 2.67, 3.147], [-5.041, 3.566, 4.404], [-0.0, 3.563, 4.4], [-2.52, 3.561, 4.403], [-6.293, 0.884, 4.404], [-3.779, 0.889, 4.402], [-1.259, 4.446, 4.401], [-2.518, 0.003, 4.403], [-0.001, 0.002, 4.398], [-1.256, 0.885, 4.402], [1.255, 4.451, 4.404], [-3.778, 4.447, 4.406], [-5.033, 0.001, 4.406], [-5.037, 2.675, 5.657], [-2.518, 2.672, 5.652], [-6.294, 1.781, 5.663], [1.256, 5.342, 5.658], [-3.776, 5.344, 5.658], [-5.035, 6.233, 5.654], [-3.781, 1.781, 5.657], [0.001, 6.233, 5.656], [-1.258, 5.342, 5.658], [-2.519, 6.229, 5.662], [-1.26, 1.781, 5.656], [-0.003, 2.674, 5.658], [-5.04, 3.581, 6.913], [-2.523, 3.578, 6.904], [0.004, 0.015, 6.91], [-6.288, 0.872, 6.925], [-3.777, 0.877, 6.916], [1.255, 4.438, 6.914], [-2.52, 0.02, 6.909], [-1.261, 4.436, 6.92], [-1.261, 0.871, 6.918], [-3.78, 4.438, 6.917], [-0.001, 3.575, 6.924], [-5.033, 0.014, 6.92], [-2.523, 2.648, 8.083], [-5.037, 2.64, 8.089], [-1.265, 1.815, 8.108], [0.001, 6.195, 8.082], [-6.299, 1.815, 8.114], [-5.037, 6.207, 8.095], [1.262, 5.376, 8.096], [-3.777, 1.816, 8.101], [-1.26, 5.383, 8.11], [-0.0, 2.64, 8.12], [-3.778, 5.385, 8.11], [-2.514, 6.199, 8.111], [-2.53, 3.198, 9.331], [-5.03, 6.76, 9.337], [1.248, 4.874, 9.368], [-3.782, 1.343, 9.381], [-6.287, 1.318, 9.41], [-5.04, 3.18, 9.356], [0.011, 6.739, 9.359], [-1.284, 1.341, 9.424], [-2.512, 6.721, 9.384], [-0.012, 3.172, 9.393], [-1.242, 4.892, 9.42], [-3.771, 4.93, 9.432], [-1.031, 6.235, 11.407], [-0.123, 1.585, 11.411], [-4.338, 3.869, 11.473], [1.697, 6.032, 12.211], [-1.658, 3.662, 12.255], [-5.034, 1.258, 12.255], [-2.339, 1.048, 12.877], [1.033, 3.426, 12.95], [-3.186, 5.785, 12.96], [-0.474, 5.552, 13.921], [0.345, 0.79, 13.926], [-3.828, 3.146, 13.959], [-4.499, 0.53, 14.886], [-1.14, 2.907, 14.881], [-5.342, 5.285, 14.871], [-6.017, 2.676, 15.734], [-2.657, 5.05, 15.731], [-1.823, 0.31, 15.718], [0.005, 4.846, 16.587], [-6.708, 0.096, 16.591], [-3.348, 2.468, 16.606], [-1.512, 6.987, 17.535], [-0.672, 2.242, 17.529], [-4.87, 4.617, 17.523], [-5.531, 1.99, 18.399], [-2.176, 4.366, 18.391], [1.181, 6.742, 18.387], [0.501, 4.141, 19.314], [-3.692, 6.513, 19.333], [-2.852, 1.763, 19.333], [-1.026, 6.298, 20.205], [-0.193, 1.559, 20.189], [-4.384, 3.933, 20.189], [-5.062, 1.326, 21.052], [-1.712, 3.703, 21.039], [1.649, 6.08, 21.037]]}, "structure_relaxed_in_r2scan": {"lattice_angstrom": [[2.518, 7.121, 0.0], [-7.553, 0.0, 0.0], [3.508, 2.11, 36.181]], "species": ["Nb", "Nb", "Nb", "Pt", "Pt", "Pt", "Pt", "Pt", "Pt", "Nb", "Nb", "Nb", "F", "F", "F", "F", "F", "F", "F", "F", "F", "F", "F", "F", "C", "C", "C", "C", "C", "C", "C", "C", "C", "C", "C", "C", "C", "C", "C", "C", "C", "C", "C", "C", "C", "C", "C", "C", "C", "C", "C", "C", "C", "C", "C", "C", "C", "C", "C", "C", "C", "C", "C", "C", "C", "C", "C", "C", "C", "C", "C", "C", "C", "C", "C", "C", "C", "C", "C", "C", "C", "C", "C", "C", "C", "C", "C", "C", "C", "C", "C", "C", "C", "C", "C", "C", "C", "C", "C", "C", "C", "C", "C", "C", "C", "C", "C", "C", "C", "C", "C", "C", "C", "C", "C", "C", "C", "C", "C", "C", "C", "C", "C", "C", "C", "C", "C", "C", "C", "C", "C", "C", "C", "C", "C", "C", "C", "C", "C", "C", "C", "C", "C", "C", "C", "C", "C", "C", "C", "C", "C", "C", "C", "C", "C", "C", "C", "C", "C", "C", "C", "C", "C", "C", "C", "C", "C", "C", "C", "C", "C", "C", "C", "C", "C", "C", "C", "C", "C", "C", "F", "F", "F", "F", "F", "F", "F", "F", "F", "F", "F", "F", "Nb", "Nb", "Nb", "Pt", "Pt", "Pt", "Pt", "Pt", "Pt", "Nb", "Nb", "Nb", "Pt", "Pt", "Pt", "Pt", "Pt", "Pt", "Nb", "Nb", "Nb", "Pt", "Pt", "Pt", "Pt", "Pt", "Pt", "Nb", "Nb", "Nb", "Pt", "Pt", "Pt", "Pt", "Pt", "Pt"], "cartesian_positions_angstrom": [[-2.509, 1.347, -13.618], [-3.346, 6.105, -13.625], [0.842, 3.73, -13.633], [-0.641, 5.828, -12.617], [0.204, 1.082, -12.624], [-3.997, 3.456, -12.64], [-4.666, 0.853, -11.796], [-1.321, 3.217, -11.804], [-5.509, 5.597, -11.812], [-1.985, 0.618, -11.178], [-2.835, 5.364, -11.188], [-6.189, 3.005, -11.197], [0.006, 6.674, -8.13], [-5.029, 3.113, -8.129], [-6.292, 1.267, -8.085], [-2.516, 6.679, -8.133], [0.0, 3.113, -8.131], [-1.256, 4.823, -8.085], [-1.256, 1.268, -8.093], [-2.522, 3.127, -8.124], [-3.774, 4.825, -8.089], [-5.04, 6.688, -8.125], [-3.779, 1.27, -8.086], [1.258, 4.83, -8.088], [-6.293, 1.804, -6.857], [-1.257, 5.362, -6.857], [-5.033, 2.638, -6.868], [0.002, 6.198, -6.869], [0.001, 2.639, -6.87], [-2.518, 2.642, -6.869], [-3.774, 1.802, -6.856], [-1.259, 1.805, -6.86], [-5.035, 6.202, -6.87], [-2.517, 6.198, -6.873], [1.261, 5.363, -6.858], [-3.777, 5.364, -6.857], [-5.035, 3.574, -5.668], [0.002, 3.574, -5.667], [-1.258, 4.437, -5.659], [-2.516, 0.013, -5.668], [-1.258, 0.878, -5.662], [-3.775, 4.437, -5.66], [-5.035, 0.013, -5.67], [-6.294, 0.877, -5.66], [1.26, 4.44, -5.66], [-2.517, 3.573, -5.665], [-3.775, 0.878, -5.66], [0.0, 0.013, -5.668], [0.002, 6.23, -4.406], [-2.517, 6.23, -4.408], [1.26, 5.34, -4.404], [-1.258, 5.342, -4.404], [-0.0, 2.668, -4.406], [-1.259, 1.78, -4.405], [-3.778, 1.779, -4.404], [-2.518, 2.667, -4.405], [-3.776, 5.341, -4.404], [-5.035, 2.669, -4.406], [-6.294, 1.78, -4.405], [-5.035, 6.231, -4.407], [-2.518, 0.0, -3.147], [-1.259, 4.451, -3.147], [-2.518, 3.561, -3.147], [-3.777, 0.89, -3.147], [-7.553, 0.0, -3.147], [1.259, 4.451, -3.147], [0.0, 3.561, -3.147], [-1.259, 0.89, -3.147], [-5.036, 0.0, -3.147], [-3.777, 4.451, -3.147], [-5.036, 3.561, -3.147], [-6.294, 0.89, -3.147], [-1.259, 1.78, -1.888], [0.0, 6.231, -1.888], [-1.259, 5.341, -1.888], [-2.518, 2.67, -1.888], [-6.294, 1.78, -1.888], [-5.036, 6.231, -1.888], [1.259, 5.341, -1.888], [0.0, 2.67, -1.888], [-3.777, 1.78, -1.888], [-2.518, 6.231, -1.888], [-3.777, 5.341, -1.888], [-5.036, 2.67, -1.888], [0.0, 3.561, -0.629], [-1.259, 0.89, -0.629], [-2.518, 0.0, -0.629], [-1.259, 4.451, -0.629], [-5.036, 3.561, -0.629], [-6.294, 0.89, -0.629], [0.0, 0.0, -0.629], [1.259, 4.451, -0.629], [-2.518, 3.561, -0.629], [-3.777, 0.89, -0.629], [-5.036, 0.0, -0.629], [-3.777, 4.451, -0.629], [1.259, 5.341, 0.629], [0.0, 2.67, 0.629], [-1.259, 1.78, 0.629], [0.0, 6.231, 0.629], [-3.777, 5.341, 0.629], [-5.036, 2.67, 0.629], [-6.294, 1.78, 0.629], [-5.036, 6.231, 0.629], [-1.259, 5.341, 0.629], [-2.518, 2.67, 0.629], [-3.777, 1.78, 0.629], [-2.518, 6.231, 0.629], [-7.553, 0.0, 1.888], [1.259, 4.451, 1.888], [0.0, 3.561, 1.888], [-1.259, 0.89, 1.888], [-5.036, 0.0, 1.888], [-3.777, 4.451, 1.888], [-5.036, 3.561, 1.888], [-6.294, 0.89, 1.888], [-2.518, 0.0, 1.888], [-1.259, 4.451, 1.888], [-2.518, 3.561, 1.888], [-3.777, 0.89, 1.888], [-6.294, 1.78, 3.147], [-5.036, 6.231, 3.147], [1.259, 5.341, 3.147], [0.0, 2.67, 3.147], [-3.777, 1.78, 3.147], [-2.518, 6.231, 3.147], [-3.777, 5.341, 3.147], [-5.036, 2.67, 3.147], [-1.259, 1.78, 3.147], [0.0, 6.231, 3.147], [-1.259, 5.341, 3.147], [-2.518, 2.67, 3.147], [-5.038, 3.561, 4.406], [-0.002, 3.56, 4.406], [-2.519, 3.56, 4.405], [-6.293, 0.889, 4.408], [-3.775, 0.889, 4.407], [-1.261, 4.451, 4.409], [-2.516, -0.001, 4.407], [0.001, -0.001, 4.405], [-1.258, 0.89, 4.408], [1.256, 4.452, 4.408], [-3.778, 4.451, 4.408], [-5.034, -0.001, 4.406], [-5.035, 2.669, 5.662], [-2.516, 2.671, 5.661], [-6.294, 1.782, 5.667], [1.258, 5.342, 5.666], [-3.777, 5.343, 5.667], [-5.036, 6.231, 5.661], [-3.775, 1.781, 5.665], [-0.001, 6.231, 5.665], [-1.259, 5.343, 5.67], [-2.518, 6.23, 5.663], [-1.259, 1.781, 5.668], [-0.001, 2.671, 5.663], [-5.036, 3.571, 6.921], [-2.518, 3.572, 6.915], [0.001, 0.011, 6.916], [-6.294, 0.877, 6.932], [-3.776, 0.877, 6.929], [1.258, 4.436, 6.928], [-2.518, 0.012, 6.922], [-1.26, 4.437, 6.935], [-1.258, 0.875, 6.933], [-3.778, 4.436, 6.932], [-0.002, 3.572, 6.919], [-5.035, 0.011, 6.919], [-2.518, 2.65, 8.106], [-5.035, 2.644, 8.116], [-1.259, 1.816, 8.132], [0.002, 6.204, 8.113], [-6.297, 1.814, 8.139], [-5.035, 6.209, 8.106], [1.261, 5.372, 8.126], [-3.775, 1.813, 8.128], [-1.259, 5.375, 8.141], [-0.001, 2.65, 8.117], [-3.777, 5.375, 8.132], [-2.518, 6.207, 8.114], [-2.515, 3.213, 9.324], [-5.04, 6.768, 9.325], [1.264, 4.906, 9.393], [-3.769, 1.353, 9.397], [-6.298, 1.358, 9.42], [-5.026, 3.186, 9.356], [0.019, 6.745, 9.351], [-1.268, 1.368, 9.42], [-2.53, 6.764, 9.338], [-0.007, 3.213, 9.338], [-1.257, 4.919, 9.424], [-3.777, 4.93, 9.42], [-1.0, 6.287, 12.095], [-0.165, 1.546, 12.097], [-4.361, 3.921, 12.096], [1.688, 6.056, 12.754], [-1.677, 3.675, 12.75], [-5.028, 1.304, 12.752], [-2.351, 1.073, 13.533], [1.007, 3.45, 13.524], [-3.185, 5.821, 13.534], [-0.476, 5.547, 14.543], [0.364, 0.801, 14.547], [-3.836, 3.177, 14.542], [-4.499, 0.556, 15.477], [-1.142, 2.929, 15.476], [-5.339, 5.302, 15.478], [-6.014, 2.697, 16.337], [-2.655, 5.07, 16.338], [-1.816, 0.322, 16.338], [0.008, 4.861, 17.19], [-6.705, 0.116, 17.187], [-3.348, 2.488, 17.187], [-1.499, 6.995, 18.14], [-0.659, 2.248, 18.141], [-4.855, 4.621, 18.143], [-5.536, 2.021, 18.955], [-2.178, 4.394, 18.958], [1.179, 6.768, 18.957], [0.51, 4.154, 19.914], [-3.688, 6.527, 19.909], [-2.846, 1.781, 19.911], [-1.02, 6.318, 20.756], [-0.181, 1.57, 20.76], [-4.377, 3.943, 20.759], [-5.051, 1.337, 21.621], [-1.694, 3.711, 21.624], [1.663, 6.084, 21.623]]}}, {"contact_face": "(101)", "contact_strains_percent": [6.4, -5.3], "area_angstrom2": 35.9, "formula": "C120F16Nb12Pt20", "electron_barrier_eV": 0.3, "hole_barrier_eV": 4.99, "interface_energy_J_per_m2": -2.05, "rough_electron_barriers_at_the_semiconductors_upper_and_lower_faces_from_the_field_in_its_middle_eV": [0.23, 0.37], "k_mesh": [6, 4, 1], "largest_force_eV_per_angstrom": 0.436, "relaxation_settled": false, "thickest_mixed_layer_angstrom": 0.0, "contact_atoms": 32, "contact_atoms_over_3.6_angstrom_from_the_semiconductors": 32, "structure_from_the_learned_potential": {"lattice_angstrom": [[-5.035, 0.0, 0.0], [-2.518, -7.121, 0.0], [-1.353, 1.497, 37.44]], "species": ["Nb", "Nb", "Pt", "Pt", "Pt", "Pt", "Nb", "Nb", "F", "F", "F", "F", "F", "F", "F", "F", "C", "C", "C", "C", "C", "C", "C", "C", "C", "C", "C", "C", "C", "C", "C", "C", "C", "C", "C", "C", "C", "C", "C", "C", "C", "C", "C", "C", "C", "C", "C", "C", "C", "C", "C", "C", "C", "C", "C", "C", "C", "C", "C", "C", "C", "C", "C", "C", "C", "C", "C", "C", "C", "C", "C", "C", "C", "C", "C", "C", "C", "C", "C", "C", "C", "C", "C", "C", "C", "C", "C", "C", "C", "C", "C", "C", "C", "C", "C", "C", "C", "C", "C", "C", "C", "C", "C", "C", "C", "C", "C", "C", "C", "C", "C", "C", "C", "C", "C", "C", "C", "C", "C", "C", "C", "C", "C", "C", "C", "C", "C", "C", "C", "C", "C", "C", "C", "C", "C", "C", "F", "F", "F", "F", "F", "F", "F", "F", "Nb", "Nb", "Pt", "Pt", "Pt", "Pt", "Nb", "Nb", "Pt", "Pt", "Pt", "Pt", "Nb", "Nb", "Pt", "Pt", "Pt", "Pt", "Nb", "Nb", "Pt", "Pt", "Pt", "Pt"], "cartesian_positions_angstrom": [[-4.87, -4.427, -15.267], [-3.593, -0.858, -15.239], [-2.447, -3.401, -14.325], [-3.696, -6.89, -14.261], [-4.993, -2.362, -13.52], [-6.229, -5.885, -13.487], [-2.571, -1.328, -12.77], [-3.859, -4.798, -12.671], [-2.525, -4.052, -10.708], [-5.04, -4.041, -10.705], [-5.048, -0.49, -10.67], [-2.511, -0.474, -10.676], [-3.782, -5.898, -10.607], [-3.772, -2.33, -10.568], [-1.255, -2.336, -10.567], [-6.294, -5.898, -10.577], [-5.038, -0.927, -9.372], [-2.52, -4.492, -9.38], [-5.039, -4.494, -9.378], [-6.297, -5.321, -9.358], [-2.52, -0.942, -9.352], [-3.781, -5.314, -9.352], [-3.781, -1.751, -9.331], [-1.258, -1.754, -9.332], [-2.518, -7.104, -8.175], [-5.041, -3.541, -8.181], [-2.526, -3.542, -8.181], [-5.034, -7.1, -8.181], [-1.265, -2.688, -8.154], [-6.294, -6.24, -8.165], [-3.774, -6.249, -8.171], [-3.78, -2.686, -8.156], [-2.518, -4.457, -6.92], [-5.036, -0.89, -6.915], [-5.039, -4.458, -6.919], [-2.521, -0.89, -6.916], [-6.295, -5.348, -6.913], [-1.262, -1.778, -6.904], [-3.779, -1.78, -6.908], [-3.781, -5.34, -6.915], [-2.521, -3.562, -5.66], [-3.782, -2.674, -5.656], [-2.512, -0.001, -5.658], [-3.774, -6.232, -5.661], [0.003, 0.003, -5.66], [-1.262, -2.67, -5.654], [-5.041, -3.565, -5.665], [-6.288, -6.234, -5.659], [-2.515, -4.455, -4.406], [-3.778, -1.779, -4.405], [-3.774, -5.34, -4.402], [-1.259, -1.773, -4.401], [-6.296, -5.342, -4.409], [-5.036, -4.454, -4.406], [-2.522, -0.895, -4.404], [-5.033, -0.894, -4.407], [-5.036, -3.561, -3.147], [-6.294, -6.231, -3.147], [-2.518, -3.561, -3.147], [-3.777, -6.231, -3.147], [-2.518, 0.0, -3.147], [-3.777, -2.67, -3.147], [0.0, 0.0, -3.147], [-1.259, -2.67, -3.147], [-3.777, -1.78, -1.888], [-5.036, -4.451, -1.888], [-1.259, -1.78, -1.888], [-2.518, -4.451, -1.888], [-3.777, -5.341, -1.888], [-2.518, -0.89, -1.888], [-6.294, -5.341, -1.888], [-5.036, -0.89, -1.888], [-2.518, 0.0, -0.629], [-3.777, -2.67, -0.629], [0.0, 0.0, -0.629], [-1.259, -2.67, -0.629], [-2.518, -3.561, -0.629], [-3.777, -6.231, -0.629], [-5.036, -3.561, -0.629], [-6.294, -6.231, -0.629], [-3.777, -5.341, 0.629], [-2.518, -0.89, 0.629], [-6.294, -5.341, 0.629], [-5.036, -0.89, 0.629], [-1.259, -1.78, 0.629], [-2.518, -4.451, 0.629], [-3.777, -1.78, 0.629], [-5.036, -4.451, 0.629], [-2.518, -3.561, 1.888], [-3.777, -6.231, 1.888], [-5.036, -3.561, 1.888], [-6.294, -6.231, 1.888], [0.0, 0.0, 1.888], [-1.259, -2.67, 1.888], [-2.518, 0.0, 1.888], [-3.777, -2.67, 1.888], [-1.259, -1.78, 3.147], [-2.518, -4.451, 3.147], [-3.777, -1.78, 3.147], [-5.036, -4.451, 3.147], [-6.294, -5.341, 3.147], [-5.036, -0.89, 3.147], [-3.777, -5.341, 3.147], [-2.518, -0.89, 3.147], [-3.777, -2.671, 4.411], [-2.518, -3.558, 4.404], [-6.297, -6.235, 4.408], [-3.777, -6.232, 4.409], [-5.036, -3.56, 4.405], [-7.555, -7.12, 4.405], [-2.52, 0.0, 4.408], [-1.258, -2.67, 4.412], [-2.521, -4.448, 5.656], [-5.037, -4.448, 5.66], [-3.78, -1.773, 5.667], [-5.037, -0.889, 5.662], [-2.516, -0.892, 5.663], [-6.297, -5.337, 5.665], [-3.782, -5.337, 5.667], [-1.259, -1.775, 5.669], [-2.52, -3.542, 6.911], [-5.039, -3.546, 6.911], [-5.038, -7.11, 6.909], [-5.044, 0.018, 6.917], [-6.298, -6.251, 6.931], [-1.256, -2.687, 6.93], [-3.78, -2.687, 6.93], [-3.78, -6.238, 6.929], [-2.52, -4.468, 8.089], [-5.04, -4.476, 8.091], [-2.521, -0.91, 8.1], [-6.3, -5.289, 8.101], [-5.042, -0.918, 8.1], [-3.783, -1.732, 8.119], [-3.778, -5.296, 8.125], [-1.267, -1.742, 8.133], [-2.516, -0.316, 9.311], [-2.505, -3.874, 9.319], [-5.059, -3.896, 9.334], [-5.039, -0.341, 9.359], [-6.301, -5.757, 9.422], [-3.763, -5.73, 9.429], [-3.77, -2.196, 9.447], [-1.25, -2.169, 9.47], [-4.899, -1.424, 11.43], [-6.163, -4.904, 11.518], [-2.514, -0.328, 12.229], [-3.749, -3.857, 12.261], [-2.531, -6.448, 13.016], [-1.262, -2.828, 13.078], [-5.149, -5.363, 13.985], [-3.876, -1.795, 14.01], [-1.498, -0.721, 14.968], [-2.748, -4.311, 14.953], [-6.588, -6.824, 15.829], [-5.328, -3.262, 15.832], [-2.98, -2.177, 16.706], [-4.255, -5.724, 16.691], [-0.633, -1.088, 17.664], [-1.903, -4.659, 17.664], [-3.165, -0.063, 18.524], [-4.434, -3.634, 18.523], [-2.083, -2.547, 19.48], [-3.326, -6.123, 19.495], [-4.774, -1.46, 20.356], [-6.032, -5.018, 20.356], [-2.32, -0.41, 21.238], [-3.57, -4.003, 21.218]]}, "structure_relaxed_in_r2scan": {"lattice_angstrom": [[-5.035, 0.0, 0.0], [-2.518, -7.121, 0.0], [-1.286, 1.485, 39.394]], "species": ["Nb", "Nb", "Pt", "Pt", "Pt", "Pt", "Nb", "Nb", "F", "F", "F", "F", "F", "F", "F", "F", "C", "C", "C", "C", "C", "C", "C", "C", "C", "C", "C", "C", "C", "C", "C", "C", "C", "C", "C", "C", "C", "C", "C", "C", "C", "C", "C", "C", "C", "C", "C", "C", "C", "C", "C", "C", "C", "C", "C", "C", "C", "C", "C", "C", "C", "C", "C", "C", "C", "C", "C", "C", "C", "C", "C", "C", "C", "C", "C", "C", "C", "C", "C", "C", "C", "C", "C", "C", "C", "C", "C", "C", "C", "C", "C", "C", "C", "C", "C", "C", "C", "C", "C", "C", "C", "C", "C", "C", "C", "C", "C", "C", "C", "C", "C", "C", "C", "C", "C", "C", "C", "C", "C", "C", "C", "C", "C", "C", "C", "C", "C", "C", "C", "C", "C", "C", "C", "C", "C", "C", "F", "F", "F", "F", "F", "F", "F", "F", "Nb", "Nb", "Pt", "Pt", "Pt", "Pt", "Nb", "Nb", "Pt", "Pt", "Pt", "Pt", "Nb", "Nb", "Pt", "Pt", "Pt", "Pt", "Nb", "Nb", "Pt", "Pt", "Pt", "Pt"], "cartesian_positions_angstrom": [[-4.819, -4.47, -16.444], [-3.562, -0.906, -16.439], [-2.335, -3.409, -15.537], [-3.583, -7.011, -15.499], [-4.955, -2.411, -14.551], [-6.204, -5.952, -14.561], [-2.588, -1.311, -14.025], [-3.801, -4.879, -14.053], [-2.52, -3.962, -10.607], [-5.045, -3.949, -10.61], [-5.038, -0.397, -10.612], [-2.53, -0.403, -10.617], [-3.775, -5.795, -10.628], [-3.768, -2.241, -10.641], [-1.246, -2.239, -10.643], [-6.291, -5.793, -10.638], [-5.034, -0.915, -9.377], [-2.516, -4.474, -9.374], [-5.036, -4.473, -9.381], [-6.292, -5.309, -9.386], [-2.514, -0.917, -9.377], [-3.778, -5.307, -9.376], [-3.774, -1.752, -9.385], [-1.256, -1.752, -9.386], [-2.516, -7.107, -8.181], [-5.034, -3.55, -8.18], [-2.515, -3.548, -8.177], [-5.036, -7.111, -8.184], [-1.255, -2.682, -8.185], [-6.294, -6.24, -8.184], [-3.775, -6.244, -8.178], [-3.774, -2.683, -8.185], [-2.517, -4.454, -6.919], [-5.033, -0.891, -6.924], [-5.034, -4.454, -6.918], [-2.518, -0.892, -6.924], [-6.294, -5.342, -6.922], [-1.258, -1.78, -6.924], [-3.776, -1.783, -6.926], [-3.776, -5.34, -6.921], [-2.517, -3.559, -5.666], [-3.775, -2.669, -5.669], [-2.519, -0.002, -5.668], [-3.778, -6.233, -5.667], [-0.002, -0.002, -5.665], [-1.257, -2.67, -5.668], [-5.034, -3.561, -5.662], [-6.296, -6.232, -5.664], [-2.519, -4.45, -4.408], [-3.776, -1.782, -4.408], [-3.776, -5.343, -4.408], [-1.26, -1.782, -4.408], [-6.295, -5.341, -4.406], [-5.035, -4.452, -4.403], [-2.518, -0.888, -4.408], [-5.036, -0.891, -4.406], [-5.036, -3.561, -3.147], [-6.294, -6.231, -3.147], [-2.518, -3.561, -3.147], [-3.777, -6.231, -3.147], [-2.518, 0.0, -3.147], [-3.777, -2.67, -3.147], [0.0, 0.0, -3.147], [-1.259, -2.67, -3.147], [-3.777, -1.78, -1.888], [-5.036, -4.451, -1.888], [-1.259, -1.78, -1.888], [-2.518, -4.451, -1.888], [-3.777, -5.341, -1.888], [-2.518, -0.89, -1.888], [-6.294, -5.341, -1.888], [-5.036, -0.89, -1.888], [-2.518, 0.0, -0.629], [-3.777, -2.67, -0.629], [0.0, 0.0, -0.629], [-1.259, -2.67, -0.629], [-2.518, -3.561, -0.629], [-3.777, -6.231, -0.629], [-5.036, -3.561, -0.629], [-6.294, -6.231, -0.629], [-3.777, -5.341, 0.629], [-2.518, -0.89, 0.629], [-6.294, -5.341, 0.629], [-5.036, -0.89, 0.629], [-1.259, -1.78, 0.629], [-2.518, -4.451, 0.629], [-3.777, -1.78, 0.629], [-5.036, -4.451, 0.629], [-2.518, -3.561, 1.888], [-3.777, -6.231, 1.888], [-5.036, -3.561, 1.888], [-6.294, -6.231, 1.888], [0.0, 0.0, 1.888], [-1.259, -2.67, 1.888], [-2.518, 0.0, 1.888], [-3.777, -2.67, 1.888], [-1.259, -1.78, 3.147], [-2.518, -4.451, 3.147], [-3.777, -1.78, 3.147], [-5.036, -4.451, 3.147], [-6.294, -5.341, 3.147], [-5.036, -0.89, 3.147], [-3.777, -5.341, 3.147], [-2.518, -0.89, 3.147], [-3.778, -2.67, 4.408], [-2.52, -3.56, 4.408], [-6.294, -6.229, 4.41], [-3.775, -6.229, 4.409], [-5.036, -3.561, 4.407], [-7.553, -7.12, 4.407], [-2.517, 0.002, 4.407], [-1.259, -2.67, 4.41], [-2.519, -4.448, 5.667], [-5.035, -4.45, 5.665], [-3.777, -1.778, 5.667], [-5.035, -0.887, 5.664], [-2.517, -0.888, 5.664], [-6.296, -5.339, 5.67], [-3.777, -5.338, 5.669], [-1.259, -1.777, 5.668], [-2.518, -3.546, 6.922], [-5.037, -3.547, 6.921], [-5.034, -7.108, 6.92], [-5.037, 0.015, 6.921], [-6.294, -6.242, 6.935], [-1.259, -2.68, 6.935], [-3.776, -2.682, 6.934], [-3.777, -6.243, 6.929], [-2.521, -4.476, 8.11], [-5.037, -4.475, 8.11], [-2.517, -0.912, 8.114], [-6.298, -5.305, 8.134], [-5.034, -0.911, 8.117], [-3.776, -1.744, 8.133], [-3.778, -5.308, 8.13], [-1.257, -1.747, 8.134], [-2.516, -0.356, 9.33], [-2.53, -3.922, 9.336], [-5.034, -3.92, 9.336], [-5.032, -0.354, 9.344], [-6.305, -5.774, 9.417], [-3.774, -5.78, 9.392], [-3.77, -2.214, 9.405], [-1.251, -2.214, 9.402], [-4.94, -1.367, 12.291], [-6.193, -4.938, 12.278], [-2.542, -0.293, 12.825], [-3.803, -3.859, 12.826], [-2.641, -6.377, 13.765], [-1.384, -2.827, 13.758], [-5.193, -5.345, 14.699], [-3.934, -1.784, 14.698], [-1.531, -0.731, 15.689], [-2.792, -4.287, 15.691], [-6.587, -6.83, 16.549], [-5.325, -3.271, 16.547], [-2.992, -2.177, 17.416], [-4.249, -5.74, 17.413], [-0.61, -1.129, 18.392], [-1.87, -4.682, 18.388], [-3.137, -0.078, 19.258], [-4.393, -3.642, 19.262], [-2.016, -2.589, 20.234], [-3.266, -6.146, 20.223], [-4.712, -1.496, 21.101], [-5.976, -5.053, 21.102], [-2.206, -0.463, 21.942], [-3.478, -4.044, 21.963]]}}], "notes_on_the_results": {"notes": ["the relaxation of cells 1, 2 and 3 stopped before it had settled, so those values aren't a fully relaxed interface's", "at electron barriers under 0.36 eV the Fermi level is inside r²SCAN's own conduction band, whose electrons may hold the barrier up", "the search could add or remove atoms at the chemical potentials given, as if from a reservoir, and the interface energy includes what that gained; had the two crystals been their only source, with pure elements left over, the same cells would give −1.59 J/m², or less if those elements reacted in turn"]}, "run_times": ["structure search with the learned potential PET-MAD, 5 runs (163 to 228 atoms): 812 to 2,026 s each on 16 vCPUs (AMD EPYC, Intel Xeon).", "r²SCAN relaxation in our DFT code, 3 runs (168 to 228 atoms): 645 to 1,198 s each on 16 vCPUs (AMD EPYC).", "r²SCAN single point in our DFT code, 3 runs (168 to 228 atoms): 499 to 1,808 s each on 16 vCPUs (AMD EPYC, Intel Xeon)."]}